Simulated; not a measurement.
{"formula": "Ti2MnNiPt2Ga2", "space_group": "P-4m2", "property": "magnetocrystalline anisotropy and orbital moments", "method": {"name": "r²SCAN with spin–orbit coupling, in the projected form, by second variation, summed by tetrahedra", "program": "dft", "known_error": "On 20 ferromagnetic metals in our tests, given their measured structures and orders, it had the measured easy direction for 16 and the anisotropy constant within a factor of two for 10, but another order can reverse its sign. r²SCAN has no unique form for spins that can tilt. On 60 random magnets with small cells, in the DFT code but with smearing, older PAW data and coarser k-meshes, the spin–orbit part in its multicollinear form, which we trust less, differed from the projected form's by a median of 21%, and had the other sign for 6. In the projected form, second variation came within 10% of self-consistent runs for 56 of the 58 of those that had both."}, "notes": ["These values belong to the calculated collinear order, which may well not be the real one, and another order would have others.", "In the calculated order, spins are opposed in half of the Mn–Mn pairs at 3.94 Å and in all at 5.58 Å. The real crystal's pattern can be another.", "With so heavy an element, second variation can be a third off a self-consistent result.", "The anisotropy is for 0 K, and includes the dipolar energy. We haven't tested the orbital moments against measurements.", "An element's sites are numbered as they come in the structure.", "The remaining notes are on the crystal's structure and ground state.", "r²SCAN can give a metal moments that are too large, or that the real one lacks, and can choose the wrong order."], "caution": "The crystal's structure or ground state is in some doubt; see the notes after the results.", "values": {"anisotropy_constant_MJ_per_m3": 0.52, "anisotropy_energy_meV_per_magnetic_atom": 0.37, "easy_axis": "b", "hard_axis": "c", "direction_is_clear_of_the_k_point_error": true, "spin_magnetisation_T": 0.07, "orbital_moments_μB": {"spins along b": {"Ti": 0.006, "Mn": 0.023, "Ni": 0.016, "Pt2": 0.014, "Ga": 0.0}, "spins along a": {"Ti": 0.004, "Mn": 0.021, "Ni": 0.017, "Pt2": 0.011, "Ga": 0.002}}}, "structure": {"cell": {"a": 3.944, "c": 7.335}, "sites": [["Ti", "2g", 0, 0.5, 0.2593], ["Mn", "1a", 0, 0, 0], ["Ni", "1c", 0.5, 0.5, 0.5], ["Pt", "1b", 0.5, 0.5, 0], ["Pt", "1d", 0, 0, 0.5], ["Ga", "2g", 0, 0.5, 0.7453]], "relaxed_in": "r²SCAN", "starting_structure": "a calculated one from the Open Quantum Materials Database"}, "ground_state": {"method": "r²SCAN", "program": "dft", "energy_above_hull_meV_per_atom": 84, "magnetic_order": "ferrimagnetic"}, "notes_on_the_results": {"notes": ["Spin–orbit coupling is added to the collinear state by second variation. In r²SCAN the spin moments within atomic spheres are Ti 0.51, 0.12 and −0.43; Mn 3.38 and −3.45; Ni 0.46; Pt2 0.08; Ga ±0.03 μB. The magnetic atoms are taken to be those of Mn.", "The easiest direction is b. Spins along a cost 0.368 meV per magnetic atom more, and along c, the hardest, 0.521. The barrier between the first two is K = 0.52 MJ/m³, to within about 0.21 from the k-points and how they are summed. The order has less symmetry than the crystal, and these directions are for one of its domains.", "In meV per magnetic atom, the energy along a less that along b is made of +0.101 from spin–orbit coupling in second variation with smearing, +0.300 from removing the smearing and −0.032 from the dipolar fields between the atoms (without a sample's shape). Half the change in each element's spin–orbit energy is Ti −0.009, Mn +0.116, Ni −0.044, Pt +0.174, Ga −0.062. That splits what two elements cause together equally between them, and would add up to the first part if second order were exact. Here the shares add up to +0.176, which is far from it, so they are at best a rough guide to which element causes the anisotropy.", "Orbital moments are means over a site's atoms, projected on orthogonalised (Löwdin) atomic orbitals, in second variation, and positive where parallel to the atom's spin.", "The anisotropy field 2|K|/M would be 18.5 T and the hardness 11.46, but no field, magnetic hardness or energy product is given as a value where μ₀M is under 0.2 T.", "The dipolar part is summed over the spin density of the run without spin–orbit coupling. It leaves out each atom's field on itself, taking an atom to be all the points that lie nearest to it.", "In its projected form, r²SCAN sees the spin density only along the direction that is being tested, so a tilt of the spins away from that direction has no exchange field.", "The finest k-mesh has 6,750 points. The directions' energies are summed on it by tetrahedra, which have no smearing but converge more slowly with the k-mesh. The density, the spin and orbital moments and the elements' shares have a Gaussian smearing of 0.1 eV. The PAW data and the cutoff, of 627 eV, are the defaults of the DFT code.", "The remaining notes are on the crystal's structure and ground state.", "The crystal's relaxation moved far from the starting structure.", "In its magnetic order, a distortion strains the crystal by up to 1.0% and shifts atoms by up to 0.05 Å, which is averaged out in the structure that is given."]}, "run_times": {"this_property": ["r²SCAN single point (16 atoms, 250 k-points, spin-polarised): 88 s on 16 vCPUs (Intel Xeon).", "NumPy and SciPy, dipolar sum over the spin density: 6 s on 16 vCPUs (Intel Xeon).", "r²SCAN single point with force-theorem magnetic anisotropy, continued from the converged state, 2 runs (16 atoms, 250 k-points, spin-polarised): 18 min (2,000-point k-mesh for the non-self-consistent bands) and 19 min (6,750-point k-mesh for the non-self-consistent bands) on 16 vCPUs (Intel Xeon).", "Together these used 10 vCPU-hours."]}}